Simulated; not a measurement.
{"formula": "Pd3P2S8", "space_group": "P-3m1", "property": "point defect", "of": {"defect": "Cl on S's site", "site": ["S", "2d", "1/3", "2/3", 0.5972]}, "method": {"name": "DD-RSH-CAM supercell at one k-point, with the atoms held where r²SCAN+rVV10 left them after a search in PBEsol, and corrected for its size", "program": "VASP 6.6.1, with our DFT code for the band gap and the permittivities, and pydefect 0.10.1 for the correction", "known_error": "Seventeen donors' levels were 0.19 eV from measured ones on average, but the six deeper than 0.1 eV were 0.4 off and the worst 1.7."}, "notes": ["VASP then ran DD-RSH-CAM on four of the defect's structures and on the perfect cell, with the atoms held. Those are the states that were stable in r²SCAN or might become so, and the hybrid hasn't tested any other charge. The valence-band top is the perfect cell's highest level, moved by r²SCAN's step from its k-point to the true top, and the gap of 3.3 eV is DD-RSH-CAM's by our DFT code. DD-RSH-CAM's share of exact exchange falls from 100% at short range to 16% at long range, which is the inverse of the crystal's electronic permittivity, and is half way between at 0.4 Å. Where a band edge is made of d levels whose shell isn't full, DD-RSH-CAM's gap can be far too wide: by 1 to 3 eV in the monoxides from MnO to NiO (Liu et al., 2020, J. Phys.: Condens. Matter 32, 015502). In our tests it is 0.7 eV too wide in TiO₂, whose shell is empty, and in LiCoO₂, whose cobalt has no moment, it is 6.5 eV where HSE06 gives 4.2.", "Only the nearest neighbours are listed, so longer bonds may be left out.", "The remaining notes are on the crystal's structure and ground state.", "The gap in r²SCAN+rVV10 is typically 20 to 30% too narrow, by our tests."], "caution": "Some of these results are doubtful; see the notes after them.", "values": {"host_band_gap_eV": 3.25, "stable_charges": [1, 0, -1], "transition_levels": [{"charges": "+1/0", "above_valence_band_eV": 2.19, "below_conduction_band_eV": 1.07}, {"charges": "0/-1", "above_valence_band_eV": 2.59, "below_conduction_band_eV": 0.66}]}, "structure": {"cell": {"a": 6.882, "c": 7.242}, "sites": [["Pd", "3e", 0.5, 0, 0], ["P", "2d", "1/3", "2/3", 0.3333], ["S", "2d", "1/3", "2/3", 0.5972], ["S", "6i", 0.1794, 0.8206, 0.1872]], "relaxed_in": "r²SCAN+rVV10", "starting_structure": "a measured one from the Crystallography Open Database"}, "ground_state": {"method": "r²SCAN+rVV10", "program": "our DFT code", "energy_above_hull_meV_per_atom": 0, "magnetic_order": "none"}, "notes_on_the_results": {"notes": ["Charges from +1 to −1 were calculated, in a supercell of 52 atoms whose images lie 10.0 Å apart. There, at one mean-value k-point, away from Γ, VASP relaxed ten defect structures with PBEsol, and then, with r²SCAN+rVV10, the best at each charge that the defect held. A relaxation stops, often at its first step in the second functional, once it is predicted to gain under 4 meV more in the first or 8 meV in the second, and that gain is counted. One that runs out of steps may have up to 50 meV left. The size correction (after Kumagai and Oba) uses a static permittivity of 6.9 to 8.1 by axis. Of two sites it is on the one that is lowest at a charge of +1, by 0.95 eV in PBEsol. Its other charges were started only there, and on another site its levels may differ.", "As the Fermi level rises through the gap, the defect's charge goes from +1 to 0, then −1. (+1/0) lies 2.19 eV above the valence-band top and 1.07 eV below the conduction-band bottom. (0/−1) lies 2.59 eV above the valence-band top and 0.66 eV below the conduction-band bottom.", "Counting from the valence-band top, the study from r²SCAN+rVV10's energies, in HSE06's gap of 2.6 eV, has (+1/−1) at 1.90 eV. That puts (+1/−1) 0.70 eV below HSE06's conduction-band bottom.", "At a charge of +1, it has 1 P at 1.99 Å, where S had 1 P at 1.91 Å. At a charge of 0, with one unpaired electron and 70% of the atoms' spin on one Pd, it has 1 P at 2.02 Å, where S had 1 P at 1.91 Å. At a charge of −1, it has 1 P at 2.32 Å, where S had 1 P at 1.91 Å, and lies 0.9 Å off the site."]}, "run_times": {"this_property": ["Our DFT code, r²SCAN DFPT permittivity and Born charges with their ground state (13 atoms, 4×4×4 k-mesh, further k-points of its own for the field's response): 11 s on 16 vCPUs (AMD EPYC).", "Our DFT code, RPA@r²SCAN dielectric matrix at one q-point with its ground state (13 atoms, 9 k-points, 1,239 empty bands, 150 eV screening cutoff): 44 s on 16 vCPUs (AMD EPYC).", "Our DFT code, DD-RSH-CAM single point (13 atoms, 48 k-points): 36 s on 16 vCPUs (AMD EPYC).", "Our DFT code, DD-RSH-CAM's screened stand-in single point with band energies (13 atoms, 48 k-points, bands at 1 k-point): 75 s on 16 vCPUs (AMD EPYC).", "Our DFT code, r²SCAN single point, 2 runs (13 atoms): 10 s (48 k-points) and 12 s (144 k-points) on 4 vCPUs (AMD EPYC).", "Our DFT code, r²SCAN single point with band energies, 3 runs (13 atoms): from 9 s (48 k-points, bands at 19 k-points) to 13 s (48 k-points, bands at 40 k-points) on 4 vCPUs (AMD EPYC), summing to 33 s.", "Our DFT code, HSE06 single point (13 atoms, 48 k-points): 34 s on 16 vCPUs (AMD EPYC).", "Our DFT code, r²SCAN DFPT Γ-point phonons, permittivity and Born charges with their ground state (13 atoms, 4×4×4 k-mesh, further k-points of its own for the field's response): 40 s on 16 vCPUs (AMD EPYC).", "pydefect, finite-size charge corrections, 14 runs: 2 s each on 4 vCPUs, summing to 28 s.", "Its runs, timed or not, include those on the perfect crystal, and the semilocal search for the defect's structures."]}}